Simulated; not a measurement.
{"material": "P2₁/c ZrO₂(110) on Fm-3m Ag(100)", "what": "A dielectric film's permittivity, and the inverse capacitance of its ideal interface, calculated in r²SCAN+rVV10", "check_against_measurements": "The interface capacitance from this method failed its check against measurements, so it is only an ideal, abrupt interface's and shouldn't be taken for a real device's. On six measured capacitors it did worse than guessing, being about 60 m²/F too low for two of amorphous Al₂O₃, for which sapphire stood in, and from 7 too low to 9 too high for the others. The permittivities were far better than guessing, but also missed the bars that were set beforehand: the static one through a few crystals with soft modes, and the electronic one narrowly.", "cell": {"method": "Both lattices are from r²SCAN+rVV10 in VASP, and the electrode is strained to fit the film. This is the pair's smallest fit, whose faces needn't be those that would grow. The learned potential PET-MAD, with D3's dispersion, relaxed 32 placings and chose the endings and how the two lie. r²SCAN+rVV10 in our DFT code then relaxed the stack to 0.01 eV/Å, within any symmetry that it nearly had, and with the electrode's last 3 Å held where that potential left it. The DFT runs have no spin. It wasn't searched for unstable modes, and nothing tests whether the two would react.", "film": {"bulk_lattice_lengths_A": [5.141, 5.22, 5.318], "atoms": 144, "thickness_between_outer_atoms_A": 20.3, "plane_at_the_interface_before_relaxing": "4 Zr and 6 O"}, "electrode": {"bulk_lattice_lengths_A": [4.083, 4.083, 4.083], "atoms": 45, "thickness_between_outer_atoms_A": 8.0, "plane_at_the_interface_before_relaxing": "9 Ag", "strain_in_the_plane": "+4.6% and −1.3%"}, "shortest_distance_across": "2.39 Å, from the electrode's Ag to the film's O"}, "definitions": "The permittivity is along the film's normal. For a film of thickness t, 1/C per area is t/(ε ε₀) plus this one interface's inverse capacitance, and a capacitor's other interface adds its own. t counts from where the film would begin if all its atoms had the density of its middle, and each Å by which that plane is moved into the film adds 11.29/ε m²/F. A negative value only means that the film acts thinner than t. The added oxide thickness is the same quantity in Å of SiO₂. The electrode's imperfect screening is included. A small part of that, the Fermi level's rise within its bands, was worked out from its levels outside the program. Here t counts from 1.40 Å above the electrode's highest atom. Our DFT code's own output counts t from the input's dielectric_boundary, midway between the two sides, and lacks that small part, so it prints another value.", "with_relaxed_ions": {"method": "r²SCAN+rVV10, on 3×3 k-points with 0.15 eV of Gaussian smearing. A charged sheet over the film draws in 3×10¹² electrons per cm², and the values come from a straight line through the potential's change in the film. The ions relax in its field, at 0 K, with the film free along its normal and in shear but clamped in its plane. Constant forces cancel those that the first relaxation left.", "program": "Our DFT code (PAW, 500 eV)", "known_error": "The permittivity was a median of 4% from measurements at room temperature, on 39 crystals, but four of the five measured above 30 came out 18 to 110% too high. The inverse capacitance failed its check, and in trials on about 40 stacks a thicker film, a tighter relaxation or an electrode's finer k-mesh moved it by up to 0.8 m²/F, but for one that then fell into another structure.", "warnings": ["Some of these results are doubtful; see the notes after them."], "errors_from_the_lines_bend_and_any_leak_alone": {"permittivity": 0.4, "inverse_capacitance_m2_per_F": 0.1}, "static_permittivity": 20.9, "inverse_interface_capacitance_m2_per_F": 1.7, "added_oxide_thickness_A": 0.6, "notes_on_the_results": {"warnings": ["The gate stack's results may be inaccurate because the permittivity varies by 1.7% near the middle of the film. Use a thicker film of one material."]}}, "with_frozen_ions": {"method": "r²SCAN+rVV10, on 3×3 k-points with 0.15 eV of Gaussian smearing. A charged sheet over the film draws in 3×10¹² electrons per cm², and the values come from a straight line through the potential's change in the film. The ions are frozen.", "program": "Our DFT code (PAW, 500 eV)", "known_error": "The permittivity was 5% too high on average, against 36 measured crystals. This inverse capacitance wasn't compared with measurements. A k-mesh twice as fine moved it by up to 0.3 m²/F on ten electrodes. VASP repeated it within 0.5 on five of the six stacks that had a value in both codes.", "errors_from_the_lines_bend_and_any_leak_alone": {"permittivity": 0.009, "inverse_capacitance_m2_per_F": 0.05}, "electronic_permittivity": 4.99, "inverse_interface_capacitance_m2_per_F": 1.2, "added_oxide_thickness_A": 0.4}, "bulk_crystal": {"method": "The dielectric response of the film's bulk crystal in r²SCAN+rVV10, along the film's normal, at 0 K and in a fixed cell", "program": "our DFT code", "known_error": "Against measurements, the electronic value was 5% too high on average (41 crystals). The static one was a median of 5% off (43), but up to 60% too high where a mode is soft, and over three times too high in rutile.", "pressure_at_this_lattice_GPa": -0.6, "static_permittivity": 21.6, "electronic_permittivity": 5.01}, "structure": {"about": "As relaxed above. The first 144 atoms are the film's.", "cell_in_the_plane_A": [[4.488, 7.28], [-6.149, 7.28]], "symbols": "O O O Zr Zr O O Zr Zr O O O O O O Zr Zr O O Zr Zr O O O O O O Zr Zr O O Zr Zr O O O O O O Zr Zr O O Zr Zr O O O O O O Zr Zr O O Zr Zr O O O O O O Zr Zr O O Zr Zr O O O O O O Zr Zr O O Zr Zr O O O O O O Zr Zr O O Zr Zr O O O O O O Zr Zr O O Zr Zr O O O O O O Zr Zr O O Zr Zr O O O O O O Zr Zr O O Zr Zr O O O O O O Zr Zr O O Zr Zr O O O Ag Ag Ag Ag Ag Ag Ag Ag Ag Ag Ag Ag Ag Ag Ag Ag Ag Ag Ag Ag Ag Ag Ag Ag Ag Ag Ag Ag Ag Ag Ag Ag Ag Ag Ag Ag Ag Ag Ag Ag Ag Ag Ag Ag Ag", "positions_A": "-3.46 7.69 36.43; 0.16 0.49 36.38; -3.19 10.71 36.29; 0.52 6.08 36.06; -4.71 9.44 35.94; 0.36 4.00 36.12; -1.95 13.06 34.90; -2.13 7.59 34.82; -2.13 11.01 34.66; 1.56 6.18 34.43; -0.02 2.05 34.35; -3.53 9.23 34.24; -3.32 11.44 32.89; 0.18 4.24 32.80; 3.16 7.17 32.72; 1.37 2.48 32.57; 1.46 5.90 32.37; -4.81 7.71 32.18; -1.19 9.48 31.37; -2.08 11.29 31.12; -1.22 7.46 30.93; -3.85 10.08 30.79; 0.02 5.70 30.68; 2.68 5.73 30.64; -2.49 7.91 29.25; -5.15 7.98 29.19; -2.09 10.85 29.09; 1.39 6.20 28.96; -3.86 9.65 28.77; 1.40 4.20 28.48; -0.38 5.93 27.77; -1.26 7.76 27.47; -0.37 3.93 27.28; 2.28 6.57 27.16; 0.86 2.15 27.05; -2.63 9.49 27.00; -2.49 11.67 25.61; 1.00 4.45 25.56; -1.25 7.31 25.45; -3.91 9.95 25.34; 2.29 6.12 25.14; -3.91 7.95 24.84; 0.45 2.40 24.15; -0.43 4.23 23.84; -5.68 7.68 23.65; -3.04 10.31 23.52; 0.86 5.90 23.42; 3.53 5.96 23.36; -1.65 8.14 21.98; -4.31 8.19 21.93; -0.42 3.77 21.82; 2.25 6.42 21.69; -3.03 9.86 21.50; 2.24 4.41 21.22; 0.48 6.16 20.48; -5.75 7.98 20.22; 0.49 4.13 20.04; 3.14 6.76 19.88; -4.45 9.64 19.79; -1.79 9.72 19.72; -1.61 11.92 18.39; 1.87 4.60 18.30; -5.80 7.65 18.19; -3.03 10.18 17.99; 3.15 6.31 17.81; -3.09 8.14 17.60; 1.40 2.61 16.68; 0.41 4.43 16.67; -4.78 7.80 16.50; -2.11 10.63 16.26; 1.68 6.08 16.23; -1.67 13.49 16.18; 1.86 7.69 36.43; -0.67 7.77 36.38; -2.36 3.43 36.29; -4.80 6.08 36.06; 0.61 9.44 35.94; -0.47 11.28 36.12; -1.12 5.78 34.90; 3.19 7.59 34.82; -1.30 3.73 34.66; -3.76 6.18 34.43; -0.85 9.33 34.35; 1.79 9.23 34.24; -2.49 4.16 32.89; -0.65 11.52 32.80; -2.15 7.17 32.72; 0.54 9.76 32.57; -3.86 5.90 32.37; 0.51 7.71 32.18; -0.36 2.20 31.37; -1.25 4.01 31.12; 4.10 7.46 30.93; 1.47 10.08 30.79; -0.81 12.98 30.68; -2.64 5.73 30.64; 2.82 7.91 29.25; 0.17 7.98 29.19; -1.26 3.57 29.09; -3.92 6.20 28.96; 1.46 9.65 28.77; 0.57 11.48 28.48; -1.21 13.21 27.77; -0.43 0.48 27.47; -1.20 11.21 27.28; -3.04 6.57 27.16; 0.03 9.43 27.05; -1.80 2.21 27.00; -1.66 4.39 25.61; 0.17 11.73 25.56; 4.07 7.31 25.45; 1.40 9.95 25.33; -3.03 6.12 25.14; 1.41 7.95 24.83; -0.38 9.68 24.15; -1.26 11.51 23.84; -0.36 7.68 23.64; -2.20 3.03 23.52; -4.45 5.90 23.42; -1.79 5.96 23.36; 3.66 8.14 21.97; 1.01 8.19 21.93; -1.25 11.06 21.82; -3.07 6.42 21.69; -2.20 2.58 21.50; -3.08 4.41 21.22; -4.83 6.16 20.48; -0.43 7.98 20.22; -0.34 11.41 20.04; -2.17 6.75 19.88; 0.87 9.63 19.79; -0.97 2.44 19.71; -0.78 4.64 18.38; -3.45 4.58 18.29; -0.47 7.64 18.19; -2.20 2.88 17.98; -2.16 6.30 17.82; 2.21 8.13 17.58; 0.54 9.89 16.64; -0.43 11.73 16.66; 0.50 7.79 16.47; -1.22 3.26 16.28; -3.61 6.07 16.25; -0.87 6.20 16.16; 2.39 8.02 6.00; -0.07 1.14 7.96; 2.37 8.02 9.95; -0.11 1.15 11.90; 2.38 8.02 13.83; -1.21 13.68 6.00; -3.67 6.80 7.96; -1.19 13.67 9.95; -3.65 6.79 11.95; -1.27 13.71 13.84; -3.15 4.78 6.00; -1.13 5.18 7.96; -3.15 4.78 9.95; -1.12 5.19 11.98; -3.17 4.81 13.92; -0.60 3.16 6.00; 1.42 3.57 7.96; -0.60 3.17 9.94; 1.42 3.58 11.94; -0.61 3.14 13.96; -4.20 8.83 6.00; -2.18 9.23 7.96; -4.19 8.82 9.96; -2.15 9.22 11.96; -4.24 8.83 13.78; -1.65 7.21 6.00; 0.37 7.61 7.96; -1.65 7.20 9.95; 0.35 7.62 11.95; -1.66 7.25 13.97; 0.90 5.59 6.00; 2.92 5.99 7.96; 0.88 5.60 9.94; 2.94 5.95 11.90; 0.97 5.56 13.84; -2.71 11.25 6.00; -0.68 11.65 7.96; -2.69 11.23 9.95; -0.69 11.64 11.98; -2.67 11.17 14.00; -0.16 9.63 6.00; 1.87 10.04 7.96; -0.15 9.63 9.95; 1.86 10.08 11.94; -0.08 9.61 13.94"}, "run_times": ["structure search with the learned potential PET-MAD and D3 (189 atoms): 324 s on 16 vCPUs (Intel Xeon).", "r²SCAN+rVV10 relaxation of the stack in our DFT code (189 atoms): 874 s on 32 vCPUs (AMD EPYC).", "r²SCAN+rVV10 gating of the stack with frozen ions in our DFT code (189 atoms): 713 s on 32 vCPUs (AMD EPYC).", "r²SCAN+rVV10 gating of the stack with relaxed ions in our DFT code (189 atoms): 3,232 s on 60 vCPUs (Intel Xeon).", "r²SCAN+rVV10 dielectric response of the bulk crystal in our DFT code (12 atoms): 55 s on 16 vCPUs (AMD EPYC)."]}